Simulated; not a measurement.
{"formula": "RbIn5S8", "space_group": "C2/m", "property": "point defect", "of": {"defect": "In on S's site", "site": ["S", "4i", 0.2634, 0, 0.3469]}, "method": {"name": "HSE06 supercell at one k-point, with the atoms held where r²SCAN left them after a search in PBEsol, and corrected for its size", "program": "VASP 6.6.1, with our DFT code for the band gap and the permittivities, and pydefect 0.10.1 for the correction"}, "notes": ["The remaining notes are on the crystal's structure and ground state.", "The gap in r²SCAN is typically 20 to 30% too narrow, by our tests."], "caution": "Some of these results are doubtful; see the notes after them.", "structure": {"cell": {"a": 19.122, "b": 3.883, "c": 9.346, "beta": 103.11}, "sites": [["Rb", "2a", 0, 0, 0], ["In", "2d", 0, 0.5, 0.5], ["In", "4i", 0.1484, 0, 0.4224], ["In", "4i", 0.2111, 0, 0.8389], ["S", "4i", 0.0837, 0, 0.6313], ["S", "4i", 0.2634, 0, 0.3469], ["S", "4i", 0.3345, 0, 0.0209], ["S", "4i", 0.4264, 0, 0.705]], "relaxed_in": "r²SCAN", "starting_structure": "a calculated one from the Materials Project"}, "values": {"host_band_gap_eV": 2.33, "stable_charges": [3, 1, -1, -3], "further_charges_may_be_stable": true, "transition_levels": [{"charges": "+3/+1", "above_valence_band_eV": 1.64, "below_conduction_band_eV": 0.69}, {"charges": "+1/-1", "above_valence_band_eV": 2.3, "below_conduction_band_eV": 0.04}, {"charges": "-1/-3", "above_valence_band_eV": 2.3, "below_conduction_band_eV": 0.03}]}, "ground_state": {"method": "r²SCAN", "program": "our DFT code", "energy_above_hull_meV_per_atom": 0, "magnetic_order": "none"}, "notes_on_the_results": {"notes": ["Charges from +3 to −3 were calculated, in a supercell of 56 atoms whose images lie 11.2 Å apart. There, at one mean-value k-point, away from Γ, VASP relaxed 25 defect structures with PBEsol, and then, with r²SCAN, the best at each charge that the defect held. A relaxation stops, often at its first step in the second functional, once it is predicted to gain under 4 meV more in the first or 8 meV in the second, and that gain is counted. One that runs out of steps may have up to 50 meV left. The size correction (after Kumagai and Oba) uses a static permittivity of 16 to 29 by axis. Of three sites it is on the one that is lowest at a charge of −3, by 0.21 and 0.43 eV in PBEsol. Its other charges were started only there, and on another site its levels may differ. Of the four sites that S has, only three were calculated.", "VASP then ran HSE06 on seven of the defect's structures and on the perfect cell, with the atoms held. Those are the states that were stable in r²SCAN or might become so, and the hybrid hasn't tested any other charge. The valence-band top is the perfect cell's highest level, moved by r²SCAN's step from its k-point to the true top, and the gap of 2.3 eV is HSE06's by our DFT code.", "As the Fermi level rises through the gap, the defect's charge seems to go from +3 to +1, then −1, then −3. (+3/+1) lies 1.64 eV above the valence-band top and 0.69 eV below the conduction-band bottom. It takes more than one electron at once (negative U), and there the charge +2 lies 0.25 eV higher. (+1/−1) lies 2.30 eV above the valence-band top and 0.04 eV below the conduction-band bottom. It takes more than one electron at once, but there the charge 0 lies 0.03 eV higher by a hydrogen-like estimate, so near that a negative U isn't shown. (−1/−3) lies 2.30 eV above the valence-band top and 0.03 eV below the conduction-band bottom. It takes more than one electron at once, but there the charge −2 lies 0.02 eV higher, so near that a negative U isn't shown.", "Counting from the valence-band top, the study from r²SCAN's energies, in the same gap, has (+3/+1) at 1.57 eV; (+1/−1) at 2.25 eV; (−1/−3) at 2.25 eV.", "At a charge of −3, it has 5 In at 2.69 to 2.87 Å, where S had 3 In at 2.46 to 2.72 Å. At a charge of −1, it has 4 In at 2.73 to 3.30 Å and 1 S at 3.15 Å, where S had 3 In at 2.46 to 2.72 Å, and lies 0.5 Å off the site. At a charge of +1, it has 2 S at 2.58 to 2.69 Å and 2 In at 2.66 to 2.78 Å, where S had 3 In at 2.46 to 2.72 Å (of which 1 In is now 4.05 Å away), and lies 1.8 Å off the site, and one In atom has moved 1.1 Å off its site. At a charge of +3, it has 3 S at 2.50 to 2.58 Å and 1 In at 2.72 Å, where S had 3 In at 2.46 to 2.72 Å (of which 2 In are now 3.38 to 4.59 Å away), and lies 2.1 Å off the site, and one In atom has moved 1.0 Å away from the defect's site.", "That near the conduction-band bottom, and at so high a charge, (−1/−3) may not lie in the gap at all, given the error of the correction for the cell's size.", "No charge more positive than +3 was calculated, though it may reach one, so a level may be missing. At a charge of +3 it has moved so far that it is really an interstitial beside a vacancy. Only the nearest neighbours are listed, so longer bonds may be left out.", "The study in r²SCAN has these doubts, which the hybrid hasn't tested. A separate search, for the crystal's doping limits, found this defect lower, with a formation energy at the valence-band top of −4.32 eV at a charge of +5, −3.32 eV at +4 and 4.64 eV at −1, though perhaps on another site. So a stable charge or a level may be missing or wrong here."], "on_the_method": {"known_error": "This sort of defect wasn't checked systematically, but donors' levels deeper than 0.1 eV were 0.3 eV from measured ones on average, and anion vacancies' 0.5 eV."}}, "run_times": {"this_property": ["Our DFT code, r²SCAN single point (14 atoms, 24 k-points): 11 s on 4 vCPUs (Intel Xeon).", "Our DFT code, HSE06 single point with band energies (14 atoms, 36 k-points, bands at 3 k-points): 2.3 min on 16 vCPUs (Intel Xeon).", "Our DFT code, r²SCAN single point with band energies (14 atoms, 60 k-points, bands at 4 k-points): 16 s on 4 vCPUs (Intel Xeon).", "Our DFT code, r²SCAN DFPT Γ-point phonons, permittivity and Born charges with their ground state (14 atoms, 60 k-points, further k-points of its own for the field's response): 54 s on 16 vCPUs (AMD EPYC).", "Our DFT code, r²SCAN DFPT Γ-point phonons with their ground state (14 atoms, 192 k-points): 65 s on 16 vCPUs (AMD EPYC).", "pydefect, finite-size charge corrections, 34 runs: 2 to 3 s each on 4 vCPUs, summing to 71 s.", "Its runs, timed or not, include those on the perfect crystal, and the semilocal search for the defect's structures."]}}